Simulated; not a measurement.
{"formula": "LiBaF3", "space_group": "Pm-3m", "property": "the electronic and static permittivities, Born charges and optical vibrations at Γ", "method": {"name": "the dielectric response, starting from the crystal as relaxed in PBEsol", "program": "our DFT code", "run_in": "PBEsol", "as_run": ["Our DFT code calculated the response to a field and the vibrations at Γ by perturbation theory in PBEsol, for the relaxed crystal."], "by_quantity": ["birefringence: PBEsol, of the electrons alone, at long wavelengths; in size", "refractive index: PBEsol, of the electrons alone, at long wavelengths"], "in_general": "Perturbation theory gives the electronic permittivity and, except in most magnets, the Born charges. Where it can't take the ground state's functional, another stands in. Harmonic vibrations give the ions' part. Against measurements, r²SCAN's electronic permittivity was typically 5% off (HSE06's 2%), at worst 31% high or 66% low, and the top frequency 3%. Across 120 crystals, r²SCAN's static permittivity was typically 4% off below 20, and 21% above. Our DFT code gives the electrons' response and force constants. A repeat uses VASP. Our own scripts take slopes where runs give only forces or Berry phases, impose symmetry and sum rules, find the modes, and apply Gonze and Lee's formulas."}, "notes": ["Our DFT code calculated the response to a field and the vibrations at Γ by perturbation theory in PBEsol, for the relaxed crystal."], "values": {"electronic_permittivity": 2.69, "static_permittivity": 15.6, "refractive_index": 1.639, "birefringence": 0, "lowest_optical_vibration_at_Γ_in_cm⁻¹": 126, "highest_vibration_at_Γ_without_the_longitudinal_shift_in_cm⁻¹": 384, "highest_vibration_at_Γ_with_the_longitudinal_shift_in_cm⁻¹": 497}, "structure": {"cell": {"a": 3.959}, "sites": [["Li", "1a", 0, 0, 0], ["Ba", "1b", 0.5, 0.5, 0.5], ["F", "3d", 0.5, 0, 0]], "relaxed_in": "PBEsol", "starting_structure": "a calculated one from the Materials Project"}, "notes_on_the_results": {"notes": ["Electronic permittivity ε∞, with the ions held: 2.69. Well below the gap and above the vibrations, the mean gives a refractive index of 1.639.", "Born charges in e, as means over directions: Li +1.05, Ba +2.78, F −1.28 (principal values −1.40, −1.40 and −1.03).", "Static permittivity, with the ions free and the cell held: 15.6. Of the 12.9 that the ions add to the mean, 11.6 comes from the vibration at 126 cm⁻¹ (kinetic energy 66% F and 31% Ba) and 1.18 from that at 384 cm⁻¹ (89% Li and 10% F). The polar vibrations' mean frequency, weighted by what each adds and taken over inverse squares, is 133 cm⁻¹.", "Optical vibrations at Γ, without the longitudinal shift, in cm⁻¹: 126* (×3), 181 (×3), 319* (×3), 384* (×3). Those marked * are infrared-active. The lowest one's kinetic energy is 66% F and 31% Ba, and the highest one's 89% Li and 10% F. With the field that a long polar wave brings, the highest frequency in any direction is 497 cm⁻¹, and that vibration's kinetic energy is 68% Li and 29% F."]}, "run_times": {"this_calculation": ["Our DFT code, PBEsol DFPT Γ-point phonons, permittivity and Born charges with their ground state (5 atoms, 128 k-points, 128-point k-mesh for the density and further k-points of its own for the field's response): 6 s on 4 vCPUs (AMD EPYC)."]}}